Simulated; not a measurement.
{"formula": "ZrF4", "space_group": "C2/c", "property": "large polarons", "method": {"name": "r²SCAN, by Fröhlich's model and Feynman's solution of it, from the band masses, the Born charges and the vibrations at Γ", "program": "dft", "known_error": "In our tests on six simple semiconductors and halides, the electrons' coupling lay within 20% of the value that follows from measurements in five (listed by Devreese, arXiv:cond-mat/0004497) and was half of it in CuCl (whose measured phonon we took from memory), and holes, edges of d or f bands and compounds of Pb, Bi or Po weren't tested."}, "notes": ["Masses are in electron masses, at the polar phonons' energy from each band edge, and α is the Fröhlich coupling. The model leaves out short-range forces, which can trap a carrier whatever its α.", "Here k is in the reciprocal vectors of the cell that is given.", "The remaining notes are on the crystal's structure and ground state.", "A real form can lie above another if it is made at high pressure or temperature. DFT can also misrank two forms, as r²SCAN puts rutile above anatase, and hcp Co above bcc.", "The gap of a halide in r²SCAN is typically 25 to 35% too narrow, by our tests."], "structure": {"cell": {"a": 11.826, "b": 9.976, "c": 7.729, "beta": 126.15}, "sites": [["Zr", "4e", 0, 0.214, 0.25], ["Zr", "8f", 0.2053, 0.4287, 0.8328], ["F", "4c", 0.25, 0.25, 0], ["F", "4e", 0, 0.6068, 0.25], ["F", "8f", 0.1095, 0.2925, 0.5754], ["F", "8f", 0.1172, 0.0541, 0.4556], ["F", "8f", 0.1183, 0.3794, 0.2827], ["F", "8f", 0.1232, 0.1534, 0.1502], ["F", "8f", 0.2121, 0.4707, 0.1063]], "relaxed_in": "r²SCAN", "starting_structure": "a calculated one from the Materials Project"}, "values": {"electron_frohlich_coupling": 4.93, "electron_polaron_binding_meV": 355, "electron_polaron_mass_m_e": 5.3, "hole_frohlich_coupling": 9.25, "hole_polaron_binding_meV": null, "hole_polaron_mass_m_e": null, "mean_longitudinal_polar_phonon_meV": 67}, "ground_state": {"method": "r²SCAN", "program": "dft", "energy_above_hull_meV_per_atom": 6, "magnetic_order": "none"}, "notes_on_the_results": {"notes": ["ε∞ is 2.71 and ε₀ is 12.6, and 1/ε∞ − 1/ε₀, as a mean over directions, is 0.290. The longitudinal polar modes that screen most lie between 41 and 85 meV.", "Electrons, at Γ: the conductivity mass is 1.4, and α uses ⟨√m⟩² = 1.4. Summed over the polar modes, α is 4.93, and with a mean phonon of 67 meV the length √(ħ/2mω) is 6.4 Å. The polaron is bound by 355 meV, and its mass is 5.3.", "Holes, at a point near k = (0.64, 0, −0.65): the conductivity mass is 6.4, and α uses ⟨√m⟩² = 4.8. Summed over the polar modes, α is 9.25, and with a mean phonon of 67 meV the length √(ħ/2mω) is 3.4 Å. The polaron is bound by 800 meV, and its mass is 590. With the band's anisotropy, the coupling adds to the polaron's mass, to first order, as α = 10.80 would in a round band. By direction and band, the masses run from about 2.1 to 11 or more, so one mass stands for them only roughly. The polaron's binding and mass count as no value, since so strongly coupled a carrier may well trap itself and hop, which a large polaron's model doesn't describe. Many carriers would lie further from the edge than the band was followed, so the conductivity mass and the polaron's mass are rough.", "Each band within 0.12 eV of an edge is calculated out to 0.4 Å⁻¹ from it, and interpolated smoothly between the calculated directions. The conductivity mass is from the carriers' mean squared speed in those bands, by Boltzmann's weights. Their kT is set to two fifths of the phonons' energy, so that a parabolic band's current would be carried at that energy.", "For the coupling and the range of masses, a band is taken as a parabola in each direction, which understates α and the polaron's mass where it flattens further out. Where it doesn't reach the phonons' energy, the parabola is fitted where it comes nearest to that, and is rough. In the coupling, a split-off band counts by its Boltzmann factor at 300 K, or is left out if it's over 0.04 eV away and flat in some direction. A polaron's mass is the conductivity mass times the factor that Feynman's whole solution gives for the ellipsoid that best fits its band.", "The remaining notes are on the crystal's structure and ground state.", "The crystal lies 6 meV per atom above another structure of this formula, a measured one (COD 2019609) in space group P2_1/c."]}, "run_times": {"this_property": ["r²SCAN DFPT Γ-point phonons, permittivity and Born charges with their ground state (30 atoms, 3×3×3 k-mesh, further k-points of its own for the field's response): 97 s on 16 vCPUs (AMD EPYC).", "r²SCAN single point with band energies, 2 runs (30 atoms, 3×3×3 k-mesh): 20 s (bands at 105 k-points) and 24 s (bands at 197 k-points) on 16 vCPUs (AMD EPYC).", "r²SCAN single point with band energies (30 atoms, 3×3×3 k-mesh, bands at 1 k-point): 11 s on 4 vCPUs (AMD EPYC).", "Together these used 38 vCPU-minutes."]}}